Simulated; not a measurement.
{"formula": "Ca2AgTeO6", "space_group": "P1", "property": "Bader charges", "method": {"name": "r²SCAN, with Bader's analysis of the density", "program": "our DFT code", "known_error": "In our tests on over 100 crystals, our DFT code's and VASP's mean charges of an element differed by 0.01 e in the median, and by about 0.3 e at most, in perchlorates, where our DFT code's match a calculation with all the electrons."}, "notes": ["Sites are numbered by element in the order of the structure's list, and are given only where an element's atoms differ by 0.05 e or more.", "A Bader charge is not an oxidation state: in a salt it's usually smaller, and in an alloy it also counts how the atoms share the space.", "Our own script averages the atoms' charges, and gives any maximum of the density on a bond between two like atoms of a non-metal or metalloid to those atoms.", "The values leave out spin–orbit coupling.", "The remaining notes are on the crystal's structure and ground state.", "r²SCAN can choose the wrong magnetic order, or give one to a crystal that really has none."], "caution": "The crystal's structure or ground state is in some doubt; see the notes after the results.", "values": {"mean_charges_e": {"Ag": 1.02, "Ca": 1.62, "Te": 3.37, "O": -1.27}, "charges_of_unlike_sites_e": {"O1": -1.31, "O2": -1.27, "O3": -1.24, "O4": -1.26, "O5": -1.23, "O6": -1.32}, "mean_basin_volumes_Å3": {"Ag": 15.6, "Ca": 12.2, "Te": 8.7, "O": 14.0}}, "structure": {"cell": {"a": 5.469, "b": 5.573, "c": 5.79, "alpha": 117.88, "beta": 117.79, "gamma": 89.97}, "sites": [["Ag", "1a", 0, 0, 0], ["Ca", "1a", 0.2735, 0.8126, 0.5301], ["Ca", "1a", 0.7654, 0.3271, 0.5347], ["Te", "1a", 0.4916, 0.476, 0.9763], ["O", "1a", 0.1783, 0.2457, 0.5563], ["O", "1a", 0.241, 0.6949, 0.0698], ["O", "1a", 0.3713, 0.2124, 0.0624], ["O", "1a", 0.6222, 0.6932, 0.8528], ["O", "1a", 0.696, 0.2072, 0.8323], ["O", "1a", 0.8042, 0.6727, 0.39]], "relaxed_in": "r²SCAN", "starting_structure": "a calculated one from the Alexandria database"}, "ground_state": {"method": "r²SCAN", "program": "our DFT code", "energy_above_hull_meV_per_atom": 69, "magnetic_order": "antiferromagnetic"}, "notes_on_the_results": {"notes": ["The remaining notes are on the crystal's structure and ground state.", "Without a U, the gap in r²SCAN of a compound with moments on an open d shell can be several times too narrow."]}, "run_times": {"this_property": ["Our DFT code, r²SCAN single point with Bader charges (20 atoms, 168 k-points, spin-polarised): 1.9 min on 16 vCPUs (AMD EPYC)."]}}